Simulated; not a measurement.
{"formula": "CaMg5Sn6", "space_group": "C2/m", "property": "Bader charges", "method": {"name": "r²SCAN, with Bader's analysis of the density", "program": "our DFT code", "known_error": "In our tests on over 100 crystals, our DFT code's and VASP's mean charges of an element differed by 0.01 e in the median, and by about 0.3 e at most, in perchlorates, where our DFT code's match a calculation with all the electrons."}, "notes": ["Sites are numbered by element in the order of the structure's list, and are given only where an element's atoms differ by 0.05 e or more.", "A Bader charge is not an oxidation state: in a salt it's usually smaller, and in an alloy it also counts how the atoms share the space.", "Our own script averages the atoms' charges, and gives any maximum of the density on a bond between two like atoms of a non-metal or metalloid to those atoms.", "Electrons between the atoms, as in an electride, count as an atom's unless the density has a maximum there.", "The values leave out spin–orbit coupling.", "The remaining notes are on the crystal's structure and ground state.", "r²SCAN puts grey tin, the reference for Sn, about 0.1 eV per atom too far below white tin, the metal (against the real difference in Mehl et al., arXiv:2010.07168). So a metal's formation energy can be about 0.1 eV too high for each Sn atom, as our fit to measured intermetallics also finds, with a wide scatter. That changes its energy above the hull only where elemental Sn is a competing phase."], "values": {"mean_charges_e": {"Ca": 1.33, "Mg": 1.49, "Sn": -1.46}, "charges_of_unlike_sites_e": {"Sn1": -1.51, "Sn2": -1.44}, "mean_basin_volumes_Å3": {"Ca": 15.0, "Mg": 8.0, "Sn": 41.0}}, "structure": {"cell": {"a": 9.311, "b": 10.719, "c": 6.183, "beta": 102.81}, "sites": [["Ca", "2a", 0, 0, 0], ["Mg", "2d", 0, 0.5, 0.5], ["Mg", "4g", 0, 0.3383, 0], ["Mg", "4h", 0, 0.1662, 0.5], ["Sn", "4i", 0.2541, 0, 0.7237], ["Sn", "8j", 0.2453, 0.3214, 0.7308]], "relaxed_in": "r²SCAN", "starting_structure": "a calculated one from the Alexandria database"}, "ground_state": {"method": "r²SCAN", "program": "our DFT code", "energy_above_hull_meV_per_atom": 123, "magnetic_order": "none"}, "notes_on_the_results": {"notes": ["The remaining notes are on the crystal's structure and ground state.", "Another structure of this formula, one from Alexandria in space group Immm, lies 6 meV per atom below the crystal."]}, "run_times": {"this_property": ["Our DFT code, r²SCAN single point with Bader charges (12 atoms, 288 k-points): 28 s on 16 vCPUs (Intel Xeon)."]}}